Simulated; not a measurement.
{"place": "1.9 Å from the electrode's outer plane at interface 1", "stack": "amorphous HfO₂ between TiN(111) electrodes with 5.2 more O per nm²", "series": ["F in place of O, in a stack of amorphous HfO₂ between TiN(111) electrodes with 5.2 more O per nm², by its depth", "Impurities in place of O at interface 1, in a stack of amorphous HfO₂ between TiN(111) electrodes with 5.2 more O per nm², by the element", "F in place of O at the interface, for amorphous HfO₂ between electrodes, by the electrode"], "model": "The clean cell has 276 atoms and an area of 116 Å², with sides of 10.8 and 10.8 Å. It repeats the electrode and the oxide with no vacuum, so it's a shorted capacitor with two interfaces, whose outer planes of metal are 18.9 Å apart. The electrode is 7 atomic planes of rock-salt TiN(111), ending in Ti. It has r²SCAN's lattice. The oxide has 6 O atoms beyond its formula for each interface. So thin a glass lies partly in layers along the electrodes. The Ti-ended electrode has taken more than the further oxygen, and has left three or four neutral O vacancies through the film, so this oxide is reduced, and most of its inner sites lie near one. The learned potential PET-MAD melted the oxide and cooled it over 19 ps to its bulk's density, with springs that kept the electrode whole and the layers from mixing. r²SCAN took one such stack, tried 56 local disturbances on it (none of the last round lowered it by over 0.06 eV), and relaxed its atoms and period. It is one model, and a real interface has many structures. A barrier comes from a straight line through the oxide's inner potentials, extended towards the metal, though in a glass they can bend. ", "method": "Plane-wave PAW DFT, with waves that fade out about a cutoff of 510 eV and end at 561, a shifted 2×2×1 k-mesh and 0.2 eV of Gaussian smearing, extrapolated to none. The meta-GGA r²SCAN relaxed all the atoms. The screened hybrid HSE06, the meta-GGA LAK and the GGA PBEsol are single points on its structures. Each functional's last run had a search for lower electronic states, and a free spin unless a note says otherwise. A hybrid gives the oxide the widest gap of these, and is the least suited to the metal. The learned potential PET-MAD relaxed 15 starts at this site. r²SCAN relaxed 3 of the resulting forms. Before r²SCAN's lowest form was chosen, another learned potential relaxed 64 distortions of the best so far, and r²SCAN relaxed 3 of the new forms that it gave. The lattice is the clean stack's. Every formation energy includes r²SCAN's step to a 4×4×1 mesh, which is −0.04 eV. The oxide's band edges are its bulk's in the same functional, lined up by the potential at its inner atoms. A glass's lie in the tails of its bands. The cell is neutral, so any charge on the defect comes from the electrodes, whose Fermi level sets it. Every value is for this cell's 8.6 × 10¹³ defects per cm², with no correction to a lone defect. Inside the oxide that density favours smaller charges, lowers a positive defect's levels and raises a negative one's. No value has vibrations or temperature.", "known_errors": "Against 10 measured barriers for electrons, in stacks with stoichiometric interfaces, HSE06 was 1.34 eV off on average (42% of their size), mostly too low. That failed our check, as it did no better between like cases than predicting no change. Against 8 measured barriers for electrons, in stacks with oxidised interfaces, HSE06 was 0.80 eV off on average (25% of their size), mostly too low. That failed our check, as it did no better between like cases than predicting no change. A defect's shift of the barrier had the measured sign in 9 of 9 cases in HSE06, as a median over sites, though 7 of those medians were under 0.1 eV. No formation energy or size of a shift was checked. Where this model's barriers differ from a real gate's, a defect inside the oxide can take another charge there, and its energy differs by about its charge times that. In r²SCAN, doubling the cell's area (at one k-point) lowered the formation energies of charged defects inside the oxide by 0.07 to 0.21 eV in HfO₂ (four cases, averaging 3.5% of their mean size) and by 0.4 to 0.5 eV in SiO₂ (three, 23%). It moved two in amorphous Al₂O₃ by −0.1 and +0.7 eV, the second of which had rebuilt the small cell's glass, and two at an interface by up to 0.06 eV. A harder search, from other random starts, agreed within 0.02 eV in 22 of 23 sampled cases, and lowered one O vacancy in a glass by 1.4 eV (23%). Both used only PET-MAD. Further starts from another learned potential lowered 5 of 50 cases by over 0.1 eV, by a median of 0.4 eV (19%) and up to 4.8, and the method says whether this case had those. No search annealed, so a lower form can still be missed, above all in a glass.", "notes": ["In r²SCAN the bonding also changed over 5 Å from the defect (11 bonds), which is particular to this model, and the bands' shifts include that dipole. Atoms there moved by up to 1.4 Å, so in another cell the energy could differ by half an eV or more.", "The barrier's shift is this form's, and not the defect's in general. In r²SCAN another form, in which no atom has left its site, is 2.03 eV higher, and at this cell's density shifts it by +0.14 eV instead of +0.45.", "In PBEsol the oxide's inner atoms hold a little charge at the Fermi level, in the tails of the electrode's states or in states of their own.", "The clean oxide has filled states of its own in its gap, 0.7 and 1.3 eV under the Fermi level in r²SCAN.", "With a free spin HSE06 makes a false magnet of this electrode (0.12 μB on its average atom), so its values here have no spin.", "In HSE06, LAK and r²SCAN the program warned that some Bader basins are unstable, as they can be in a metal, so those atoms' charges are less sure."], "conventions": "A formation energy exchanges atoms with F₂ molecules and O₂ molecules. Edges and peaks count from the Fermi level, and the near atoms' places from the defect, with z rising through the oxide from interface 1 to 2. The barrier runs from the Fermi level to the oxide's conduction edge. The bands' shift fades towards a far electrode because the two are shorted. The barrier's shift follows that of the bands back to the nearer interface, and a positive one raises the electrode's effective work function. A peak is one in the density of Kohn–Sham states on the oxide's atoms near the defect, between −5 and +2.8 eV, and isn't a charge transition level. An orbital of both spins that lay wholly on those atoms would count as two states.", "the_site_in_the_clean_stack_in_r²SCAN": [{"atom": "O268", "bonds_angstrom": ["Hf 2.06", "Ti 2.09", "Ti 2.12", "Ti 2.21"], "bader_charge": -1.39}], "electron_barrier_of_the_clean_interface_eV": {"HSE06": 0.58, "LAK": 0.39, "r²SCAN": 0.41, "PBEsol": 0.34}, "agreement_of_the_functionals": {"formation_energy": "the same sign in all, with a spread of 0.41 eV, or 34% of its mean size", "shift_of_the_barrier": "the same sign in all, with a spread of 0.32 eV, or 67% of its mean size"}, "relaxed_structure": {"r²SCAN": {"bonds_angstrom": {"F277": {"Hf252": 2.13, "Ti99": 2.18, "Hf212": 2.48}}, "new_bonds_between_host_atoms_angstrom": {"O109–Hf178": 2.55, "Hf111–O229": 2.55, "O115–Hf126": 2.64, "Hf126–O179": 2.37, "Hf126–O216": 2.25, "O127–Hf263": 2.35, "O136–Hf239": 2.68, "Hf137–O235": 2.35, "Hf171–O172": 2.33, "O186–Hf225": 2.38, "Hf194–O211": 2.15, "O211–Hf239": 2.12, "Hf239–O253": 2.2}, "broken_bonds_angstrom": {"Ti99–O217": 2.93, "Hf108–O185": 3.31, "O110–Hf239": 3.59, "Hf126–O211": 3.72, "Hf132–O220": 3.19, "Hf171–O261": 3.36, "O186–Hf212": 2.92, "O211–Hf225": 3.78, "Hf225–O240": 3.36, "O229–Hf239": 3.3}, "largest_move_of_a_host_atom_angstrom": {"within 5 Å": 0.9, "beyond": 1.4}, "near_atoms_angstrom": {"F277": [0.0, 0.0, 0.0], "Hf252": [-1.3, 1.6, 0.53], "Ti99": [-0.94, 0.06, -1.97], "O217": [-0.53, -2.34, -0.35], "Hf212": [1.24, -2.04, 0.68], "O166": [0.42, -1.19, 2.3], "O155": [2.29, -1.08, -0.74], "O177": [-2.66, 0.41, -0.64], "Ti103": [1.98, 0.69, -1.88], "O179": [0.05, 1.88, 2.11], "O216": [-2.09, 0.16, 2.02], "N86": [0.7, -0.5, -3.05], "Ti102": [1.07, -2.28, -2.07], "Ti100": [-0.12, 2.86, -1.83], "Hf181": [1.52, 0.58, 2.99], "O200": [2.93, 1.87], "Hf114": [1.16, 3.37, 1.09]}}}, "other_minima_without_the_electronic_search": {"r²SCAN": [{"eV_higher": 0.13, "bonded_to": "three Hf"}, {"bonded_to": "three Ti"}, {"eV_higher": 2.03, "bonded_to": "three Ti and one Hf"}]}, "electrons": {"HSE06": {"oxide_edges_nearest_the_defect_in_the_clean_stack_eV": {"valence": -4.97, "conduction": 0.58}, "those_edges_as_the_layer_of_defects_shifts_them_eV": {"valence": -4.63, "conduction": 0.92}, "peaks_that_it_adds_in_that_gap": [{"eV": -1.66, "state": "filled", "states_on_the_near_atoms": 0.8, "mostly_on": ["Hf252", "Hf114", "F277"]}], "bader_electrons_gained_by_the_electrode": 0.1, "bader_charges": {"F277": -0.85, "Hf252": 2.02, "Ti99": 1.57, "Hf212": 2.69}, "their_changes_from_the_clean_stack": {"Hf252": -0.66, "Ti99": -0.21, "Hf212": 0.02}, "shift_of_the_oxide's_bands_eV_by_distance_from_that_interface": {"4 Å": 0.34, "7 Å": 0.44, "10 Å": 0.62, "12 Å": 0.52, "15 Å": 0.28}}, "LAK": {"oxide_edges_nearest_the_defect_in_the_clean_stack_eV": {"valence": -4.19, "conduction": 0.39}, "those_edges_as_the_layer_of_defects_shifts_them_eV": {"valence": -3.92, "conduction": 0.66}, "peaks_that_it_adds_in_that_gap": [{"eV": -1.36, "state": "filled", "states_on_the_near_atoms": 0.9, "mostly_on": ["Hf252", "Hf114", "F277"]}], "bader_electrons_gained_by_the_electrode": 0.12, "bader_charges": {"F277": -0.84, "Hf252": 1.99, "Ti99": 1.59, "Hf212": 2.69}, "their_changes_from_the_clean_stack": {"Hf252": -0.69, "Ti99": -0.21, "Hf212": 0.01}, "spin_on_the_near_atoms_muB": 0.0, "shift_of_the_oxide's_bands_eV_by_distance_from_that_interface": {"4 Å": 0.27, "7 Å": 0.33, "10 Å": 0.5, "12 Å": 0.41, "15 Å": 0.21}}, "r²SCAN": {"oxide_edges_nearest_the_defect_in_the_clean_stack_eV": {"valence": -4.04, "conduction": 0.41}, "those_edges_as_the_layer_of_defects_shifts_them_eV": {"valence": -3.81}, "peaks_that_it_adds_in_that_gap": [{"eV": -1.27, "state": "filled", "states_on_the_near_atoms": 0.8, "mostly_on": ["Hf252", "Hf114", "F277"]}], "bader_electrons_gained_by_the_electrode": 0.17, "bader_charges": {"F277": -0.84, "Hf252": 1.98, "Ti99": 1.55, "Hf212": 2.64}, "their_changes_from_the_clean_stack": {"Hf252": -0.65, "Ti99": -0.21, "Hf212": 0.01}, "spin_on_the_near_atoms_muB": 0.0, "shift_of_the_oxide's_bands_eV_by_distance_from_that_interface": {"4 Å": 0.23, "7 Å": 0.29, "10 Å": 0.44, "12 Å": 0.35, "15 Å": 0.18}}, "PBEsol": {"oxide_edges_nearest_the_defect_in_the_clean_stack_eV": {"valence": -3.56, "conduction": 0.34}, "those_edges_as_the_layer_of_defects_shifts_them_eV": {"valence": -3.42, "conduction": 0.48}, "peaks_that_it_adds_in_that_gap": [{"eV": -1.12, "state": "filled", "states_on_the_near_atoms": 0.7, "mostly_on": ["Hf252", "Hf114", "F277"]}], "bader_electrons_gained_by_the_electrode": 0.2, "bader_charges": {"F277": -0.81, "Hf252": 1.93, "Ti99": 1.47, "Hf212": 2.52}, "their_changes_from_the_clean_stack": {"Hf252": -0.59, "Ti99": -0.19, "Hf212": 0.01}, "spin_on_the_near_atoms_muB": 0.0, "shift_of_the_oxide's_bands_eV_by_distance_from_that_interface": {"4 Å": 0.14, "7 Å": 0.19, "10 Å": 0.32, "12 Å": 0.23, "15 Å": 0.11}}}, "run_times": ["search of the defect's forms with the learned potential PET-MAD (276 atoms): 254 s on 16 vCPUs (Intel Xeon).", "relaxation with r²SCAN, 8 runs (276 atoms): 134 to 2,158 s each on 16 vCPUs (AMD EPYC, Intel Xeon, Intel Xeon 6975P-C).", "single point with r²SCAN, 3 runs (276 atoms): 274 to 2,238 s each on 32 vCPUs (AMD EPYC).", "relaxations with a learned potential, and not DFT (276 atoms): 14 s on one shared H100.", "single point with r²SCAN (276 atoms): 21 s on one H100.", "single point with HSE06, 2 runs (276 atoms): 90 to 1,919 s each on one H200.", "run in the DFT code that needed a larger machine (276 atoms): 1,362 s on 32 vCPUs (AMD EPYC).", "single point with HSE06 (276 atoms): 87 s on one H100.", "single point with LAK (276 atoms): 884 s on 32 vCPUs (AMD EPYC).", "single point with LAK (276 atoms): 77 s on one H100.", "single point with PBEsol (276 atoms): 412 s on 32 vCPUs (AMD EPYC).", "single point with PBEsol (276 atoms): 45 s on one H100."]}